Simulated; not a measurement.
{"formula": "Na5Ce3S8", "space_group": "R-3m", "property": "electric field gradients and quadrupole couplings", "method": {"name": "r²SCAN", "program": "dft", "known_error": "These runs use the DFT code's usual PAW data, as the ground state did."}, "notes": ["The gradients are for atoms at rest. Vzz is the tensor's principal value of largest size. A coupling is the size of eQVzz/h, for the isotope's tabulated quadrupole moment Q (Stone, IAEA, INDC(NDS)-0833, 2021). A site's number counts its element's sites in the structure's order.", "Spin–orbit coupling is left out, which can move the gradients at and beside Ce. In our tests it moved some heavy elements' by next to nothing, and Bi's in Bi₂Se₃ by over half.", "The gradients are those of the magnetic state, whose order, uneven filling of the orbitals or slight distortion can give a site a gradient or an asymmetry that the structure's symmetry forbids. Where it makes a site's atoms differ, the largest is given. An NQR line leaves out the hyperfine field of that order, which would split it.", "The remaining notes are on the crystal's structure and ground state.", "r²SCAN leaves the 4f electron of trivalent Ce at the Fermi level, which can make an insulator a metal. A partly filled 4f shell has several states in r²SCAN, and a calculation can end in one that is up to 0.1 eV per atom above the lowest.", "r²SCAN can give a metal moments that are too large, or that the real one lacks, and can choose the wrong order."], "caution": "Some of these results are doubtful; see the notes after them.", "values": {"sites": {"Na1": {"Vzz_1e21_V_per_m2": 0.31, "asymmetry": 0.0, "Vzz_axis": "along c", "isotope": "23Na", "quadrupole_coupling_size_MHz": 0.787, "highest_NQR_line_MHz": 0.394}, "Na2": {"Vzz_1e21_V_per_m2": -0.24, "asymmetry": 0.0, "Vzz_axis": "along c", "isotope": "23Na", "quadrupole_coupling_size_MHz": 0.605, "highest_NQR_line_MHz": 0.303}, "Na3": {"Vzz_1e21_V_per_m2": 0.09, "asymmetry": 0.64, "Vzz_axis": "at 49° to its shortest bond (to S)", "isotope": "23Na", "quadrupole_coupling_size_MHz": 0.224, "highest_NQR_line_MHz": 0.12}, "Ce": {"Vzz_1e21_V_per_m2": null}, "S1": {"Vzz_1e21_V_per_m2": -0.16, "asymmetry": 0.0, "isotope": "33S", "quadrupole_coupling_size_MHz": 0.275, "highest_NQR_line_MHz": 0.138}, "S2": {"Vzz_1e21_V_per_m2": -1.46, "asymmetry": 0.37, "isotope": "33S", "quadrupole_coupling_size_MHz": 2.45, "highest_NQR_line_MHz": 1.25}}}, "structure": {"cell": {"a": 8.166, "c": 19.667}, "sites": [["Na", "3a", 0, 0, 0], ["Na", "3b", 0, 0, 0.5], ["Na", "9d", 0.5, 0, 0.5], ["Ce", "9e", 0.5, 0, 0], ["S", "6c", 0, 0, 0.2548], ["S", "18h", 0.1593, 0.8407, 0.5906]], "relaxed_in": "r²SCAN", "starting_structure": "a calculated one from the Alexandria database"}, "ground_state": {"method": "r²SCAN", "program": "dft", "energy_above_hull_meV_per_atom": 13, "magnetic_order": "antiferromagnetic", "kind_of_order_is_decided_in_this_method": false}, "notes_on_the_results": {"notes": ["In 10²¹ V/m², Vzz comes out as +9.11 (asymmetry 0.18) at Ce. That isn't given as a value, since the f shell may be partly filled, and this calculation can't be relied on for which of its orbitals are filled.", "At S1 and S2, a coarser mesh of k-points may change the gradient by up to a quarter, or by 0.04 × 10²¹ V/m² where it is small.", "The remaining notes are on the crystal's structure and ground state.", "The magnetic order is undecided, since the lowest states are too close to rank with confidence."]}, "run_times": {"this_property": ["r²SCAN single point with electric field gradients (32 atoms, 196 k-points, spin-polarised): 42 s on 16 vCPUs (AMD EPYC).", "r²SCAN single point with electric field gradients on a coarser k-mesh as a check (32 atoms, 108 k-points, spin-polarised): 79 s on 16 vCPUs (Intel Xeon).", "Together these used 32 vCPU-minutes."]}}